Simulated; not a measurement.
{"formula": "Ti3O5(OH)2", "space_group": "C2/m", "property": "relaxed structure and ground state", "method": {"name": "LDA", "program": "dft", "in_general": "The crystal is relaxed with density functional theory in a plane-wave PAW code, using LDA, the local density approximation, with spin. DFT starts from a learned potential's guess (PET-MAD or PET-OMat) where that lies near the starting structure, and from the starting structure too where the guess goes far. A few collinear magnetic orders are tried wherever a moment survives, and the relaxation keeps the starting symmetry unless such an order lowers it. All this is at 0 K, for perfectly ordered crystals, without zero-point energy, spin–orbit coupling, a Hubbard U or long-range dispersion forces.", "caveats": ["Its PAW files were made for PBE, and in tests two programs' LDA formation energies typically differed by 0.01 eV per atom, and by 0.02 in oxides."]}, "structure": {"cell": {"a": 15.496, "b": 3.703, "c": 9.267, "beta": 98.55}, "sites": [["Ti", "4i", 0.1211, 0, 0.3472], ["Ti", "4i", 0.1732, 0, 0.0189], ["Ti", "4i", 0.2298, 0, 0.7173], ["O", "4i", 0.0103, 0, 0.3541], ["O", "4i", 0.075, 0, 0.1122], ["O", "4i", 0.1317, 0, 0.8302], ["O", "4i", 0.1699, 0, 0.544], ["O", "4i", 0.2383, 0, 0.2419], ["O", "4i", 0.2941, 0, 0.9547], ["O", "4i", 0.3487, 0, 0.672], ["H", "4i", 0.0114, 0, 0.1039], ["H", "4i", 0.0498, 0, 0.7053]], "relaxed_in": "LDA", "starting_structure": "a calculated one from the Materials Project", "before_relaxation": {"space_group": "C2/m", "cell": {"a": 16.74, "b": 3.778, "c": 9.507, "beta": 100.28}, "sites": [["Ti", "4i", 0.1271, 0, 0.3397], ["Ti", "4i", 0.1771, 0, 0.007], ["Ti", "4i", 0.2311, 0, 0.7113], ["O", "4i", 0.0217, 0, 0.3448], ["O", "4i", 0.0868, 0, 0.1059], ["O", "4i", 0.1393, 0, 0.8204], ["O", "4i", 0.1746, 0, 0.5368], ["O", "4i", 0.2386, 0, 0.2476], ["O", "4i", 0.2925, 0, 0.9601], ["O", "4i", 0.3452, 0, 0.6755], ["H", "4i", 0.0282, 0, 0.0948], ["H", "4i", 0.037, 0, 0.6942]]}}, "values": {"volume_Å3_per_atom": 10.95, "density_g_per_cm3": 3.25, "formation_energy_eV_per_atom": -2.789, "band_gap_eV": 3.11, "least_direct_gap_eV": 3.16, "magnetic_order": "none"}, "notes_on_the_results": {"notes": ["Relaxed Ti₃O₅(OH)₂: space group C2/m, 24 atoms in the primitive cell, 10.95 Å³ per atom, 3.25 g/cm³", "Neighbours: Ti1 has 6 O (4 at 1.73 to 1.92 and 2 at 2.19 Å) [TiO₆ octahedron, uneven bonds, angles 74 to 105°]. Ti2 has 6 O at 1.77 to 2.16 Å [TiO₆ octahedron, uneven bonds, angles 79 to 105°]. Ti3 has 6 O (5 at 1.73 to 1.97 and 1 at 2.28 Å) [TiO₆ octahedron, uneven bonds, angles 75 to 105°]. O1 has 1 H at 1.01 Å and 1 Ti at 1.73 Å. O2 has 1 H at 0.98 Å and 2 Ti at 1.86 and 2.19 Å (Ti–O–Ti 107°). O3 has 1 H at 1.59 Å on another atom and 2 Ti at 1.77 and 1.97 Å (Ti–O–Ti 109°). O4 has 2 Ti at 1.73 and 1.87 Å (172° apart). O5 and O6 have 4 Ti at 1.93 to 2.28 Å. O7 has 3 Ti (2 at 1.92 and 1 at 1.95 Å). H1 has 1 O at 0.98 Å, and faces 1 O at 2.24 Å (O–H···O 122°). H2 has 1 O at 1.01 Å, and faces 1 O at 1.59 Å (O–H···O 166°). The shortest Ti–Ti distance is 3.05 Å.", "The strongest bonds, judged by their lengths, form layers, and the shortest contact between those is O–H at 1.59 Å. Between atoms other than H it is O–O at 2.58 Å.", "DFT ends in this structure both from the starting structure and from a learned potential's guess.", "Formation energy: −2.789 eV per atom, from ω-Ti (space group P6/mmm; LDA puts this form 24 meV per atom lower than hcp Ti), O₂ molecules and H₂ molecules.", "Magnetism: no moments survive from a start with parallel spins.", "Band gap (LDA): 3.11 eV, indirect, from a point near k = (0.24, 0.13, 0.19) to the zone-boundary point k = (1, 0, −0.5). The least direct gap is 3.16 eV, at a point near k = (0.3, 0, 0.2). Here k is in the reciprocal axes of the conventional cell."]}, "run_times": {"this_calculation": ["LDA single point, 2 runs (24 atoms, 36 k-points, spin-polarised): 10 to 11 s each on 4 vCPUs (AMD EPYC).", "LDA relaxation, 2 runs (24 atoms): 9 s (36 k-points, 11 steps) and 10 s (150 k-points, 2 steps) on 16 vCPUs (AMD EPYC).", "LDA relaxation, 2 runs (24 atoms, 24 k-points): 6 s (2 steps) and 21 s (9 steps) on 4 vCPUs (AMD EPYC).", "LDA single point with band energies (24 atoms, 36 k-points, bands at 89 k-points): 6 s on 16 vCPUs (AMD EPYC).", "LDA single point with band energies, 2 runs (24 atoms, 36 k-points): 7 s (bands at 15 k-points) and 13 s (bands at 48 k-points) on 4 vCPUs (AMD EPYC).", "Together these used 11 vCPU-minutes."]}}